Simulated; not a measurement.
{"formula": "BaCr2As2", "space_group": "I4/mmm", "property": "vacancy", "of": {"defect": "Cr vacancy", "charge": 0}, "method": {"name": "r²SCAN supercell, relaxed in a fixed cell", "program": "dft", "known_error": "In 25 pure metals the vacancy's energy was 0.3 eV from the measured one on average and up to 1.1 eV off; no alloy or metallic compound was checked, and of magnetic compounds only two oxides, whose O vacancies were 0.3 and 0.9 eV too high."}, "notes": ["It is in an antiferromagnetic supercell of 50 atoms that repeats every 9.3 Å.", "In the compound the chemical potential of Cr is at most its element's, and wherever it is lower, the vacancy costs less by as much.", "The remaining notes are on the crystal's structure and ground state.", "r²SCAN can give a metal moments that are too large, or that the real one lacks, and can choose the wrong order.", "r²SCAN's large moments on Cr made several metals' volumes over 5% too large in our tests."], "values": {"formation_energy_with_its_atom_put_in_its_element_eV": 1.23, "the_same_with_no_atom_moved_eV": 1.29, "element_as": "antiferromagnetic bcc Cr (space group Im-3m)", "change_of_net_moment_muB": 3.4}, "structure": {"cell": {"a": 4.177, "c": 12.958}, "sites": [["Ba", "2a", 0, 0, 0], ["Cr", "4d", 0, 0.5, 0.25], ["As", "4e", 0, 0, 0.3595]], "relaxed_in": "r²SCAN", "starting_structure": "a calculated one from the Materials Project"}, "ground_state": {"method": "r²SCAN", "program": "dft", "energy_above_hull_meV_per_atom": 0, "magnetic_order": "antiferromagnetic"}, "notes_on_the_results": {"notes": ["Relaxing moves the nearest atoms: 4 As by 0.02 Å inwards; 4 Cr by 0.03 Å inwards.", "A learned potential (PET-OMat) gave DFT its first guess, and found no other low minimum by pushing the atoms around this vacancy."]}, "run_times": {"this_property": ["The learned potential PET-OMat, relaxations of a supercell with a vacancy (49 atoms, 1 defect position): 27 s on 16 vCPUs (AMD EPYC).", "r²SCAN relaxation in a fixed cell, 2 runs (18 k-points, spin-polarised): 93 s (50 atoms, 3 steps) and 2.8 min (49 atoms, 5 steps) on 16 vCPUs (AMD EPYC).", "r²SCAN single point, 3 runs (spin-polarised): from 74 s (49 atoms, 18 k-points) to 8.0 min (49 atoms, 144 k-points) on 16 vCPUs (AMD EPYC), summing to 11 min.", "r²SCAN single point (10 atoms, 90 k-points, spin-polarised): 22 s on 4 vCPUs (AMD EPYC).", "Together these used 4.2 vCPU-hours.", "Its runs, timed or not, include those on the perfect crystal, but not any shared ones behind its element's energy."]}}